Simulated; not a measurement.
{"formula": "Na2In2IrO6", "space_group": "C2/m", "property": "refractive index and optical absorption", "method": {"name": "r²SCAN by independent particles, moved to HSE06's gap, without excitons, local fields, phonons or spin–orbit coupling", "program": "The DFT code (and the DFT code for the ground state's spin–orbit coupling)", "known_error": "We have no test on magnets, and in our tests on 54 other crystals with direct gaps over 1.2 eV, it missed the refractive index measured below the gap by 3% on average."}, "notes": ["Spin–orbit coupling, which is left out, may change the gap and this spectrum.", "The onsets share the error of HSE06's gap. In our one test on a magnet of a 4d or 5d metal HSE06's gap was about 2 eV wider than the measured one, and in 44 magnetic insulators of 3d metals it missed by 0.7 eV on average.", "Coordinates of k are in the reciprocal axes of the conventional cell.", "The remaining notes are on the crystal's structure and ground state.", "The ground state's two gaps alone don't show whether spin–orbit coupling has inverted the bands.", "The magnetic orders were compared without spin–orbit coupling, which is strong on Ir, and can change which is lowest.", "r²SCAN can choose the wrong magnetic order, or give one to a crystal that really has none."], "caution": "Some of these results are doubtful; see the notes after them.", "values": {"refractive_index_at_long_wavelengths": 2.43, "electronic_permittivity": 6.04, "refractive_index_at_589_nm": 1.72, "refractive_index_at_589_nm_by_polarisation": {"along b": 3.05, "along a": 0.27, "perpendicular to the ab plane": 1.85}, "birefringence_at_long_wavelengths": 0.913, "birefringence_at_589_nm": 2.784, "abbe_number": null, "onset_of_direct_absorption_at_1_per_μm_eV": 1.5, "onset_above_band_gap_eV": 0.28, "onset_of_direct_absorption_at_10_per_μm_eV": 1.56, "direct_absorption_at_589_nm_per_μm": 38, "efficiency_of_an_ideal_solar_cell_0.5_μm_thick_by_direct_absorption_percent": 22.3}, "structure": {"cell": {"a": 5.622, "b": 9.478, "c": 5.701, "beta": 108.08}, "sites": [["Na", "4g", 0, 0.1612, 0], ["In", "4h", 0, 0.3376, 0.5], ["Ir", "2c", 0, 0, 0.5], ["O", "4i", 0.2451, 0, 0.2986], ["O", "8j", 0.2158, 0.1572, 0.6961]], "relaxed_in": "r²SCAN", "starting_structure": "a calculated one from the Alexandria database"}, "ground_state": {"method": "r²SCAN", "program": "The DFT code, and the DFT code for spin–orbit coupling, in r²SCAN's locally collinear form", "energy_above_hull_meV_per_atom": 74, "magnetic_order": "ferromagnetic", "kind_of_order_is_decided_in_this_method": false}, "notes_on_the_results": {"notes": ["Every transition is moved up by 1.31 eV, which makes the least direct gap 1.50 eV, as in HSE06. The band gap in HSE06 is 1.22 eV, and without phonons nothing is absorbed between the two.", "The transition across r²SCAN's least direct gap, at a point near k = (0.36, 0, −0.48), is weak: its Kane energy 2|p|²/m is 0.13 eV, as a mean over polarisations. No transition at that point up to 3.0 eV higher has a mean Kane energy of 1 eV. But absorption is strong just above that gap, so the transition across the least direct gap doesn't describe the edge.", "Some polarisation reaches 1 per μm at 1.50 eV, and at 1.61 eV all of them do, a spread of 0.11 eV. The first polarisation lies at 4° from a and the last perpendicular to the ab plane, 86° apart.", "Up to 8 eV, the mean ε₂, smoothed by 0.1 eV, has peaks of 9.9 at 1.8 eV, 1.1 at 3.9 eV and 6.0 at 7.1 eV.", "Light of 589 nm lies above the direct gap, so the index there is the real part of a complex one, which we haven't tested and which can change fast with the wavelength. The mean index doesn't rise from 656 nm to 486, where it is 2.24 and 1.20, so it has no Abbe number.", "The mean indices, the absorption, its onsets and the efficiency are from n and k averaged over the three principal polarisations, whose permittivities are the eigenvalues of the complex tensor. The electronic permittivity is the mean of those eigenvalues in the static limit, and so needn't be the mean index squared. At 589 nm the three polarisations have indices of 0.27, 1.85 and 3.05, and coefficients 4πk/λ of 22, 0.57 and 91 per μm. The onsets that are given for single polarisations are for linear ones, which needn't be these. Where the polarisations differ much, a real film or powder can be far from their mean, depending on its grains' size and orientation. For the first polarisation, ε₁ is negative, and a flat face would reflect 60% of the light, so the coefficient says how fast light dies away inside the crystal, and not how much of a beam is absorbed. Strong transitions at lower photon energies push at least one polarisation's ε₁ near or below zero there. Local fields and those transitions' lifetimes would move and weaken that resonance, so the values at this wavelength are only rough.", "Sunlight (AM1.5G) offers 39.2 mA/cm² above the band gap of 1.22 eV, of which a film 500 nm thick on a mirror, with no reflection at its front, absorbs 26.6 by direct transitions. With only the radiative loss of a perfect absorber with that gap, a film's efficiency would be 22.3%. That is as uncertain as the absorption near the edge.", "The shift exceeds the gap that it corrects, so the strength of the absorption near the edge is uncertain. Where that absorption is strong, the index is uncertain too, even at long wavelengths. In a magnet one shift for all transitions is crude, and those within an ion's own shell, which colour many such crystals, are missing. If p, d or f levels of Ir form a band edge, spin–orbit coupling mixes them, which can brighten a weak or forbidden transition, though not one that parity forbids, and can shrink the spread between polarisations.", "HSE06 can hold up moments and open a false gap in a compound of a 4d or 5d metal that is really a metal, as many ruthenates and molybdates are.", "The remaining notes are on the crystal's structure and ground state.", "The magnetic order is undecided, since the lowest states are too close to rank with confidence.", "Without a U, the gap in r²SCAN of a compound with moments on an open d shell can be several times too narrow.", "Spin–orbit coupling takes the ground state's largest spin moment from 0.51 to 0.14 μB.", "The two runs' gaps are 0.38 eV with the coupling and 0.10 eV without it. The gap with the coupling is given as it stands, so its difference from the ground state's own gap includes the change of PAW data. The spins' common axis was held where it started, and another may be lower in energy.", "With spin–orbit coupling, Ir's spin density can point many ways within each atom, and r²SCAN has no unique form for that. The run with it takes the locally collinear form, which follows the spin's direction at each point. The gap and Ir's spin can depend strongly on that choice, and on the code. The projected form, which is the DFT code's default and takes only the spin along one axis, tends to give narrower gaps, and the multicollinear form wider ones. None is known to be the most accurate."]}, "run_times": {"this_property": ["HSE06 single point with band energies (11 atoms, 63 k-points, bands at 11 k-points, spin-polarised): 42 s on 16 vCPUs (Intel Xeon).", "r²SCAN single point with independent-particle optics (11 atoms, 648 k-points, 87 bands, k·p interpolation between the k-points, spin-polarised): 92 s on 16 vCPUs (Intel Xeon).", "r²SCAN single point with independent-particle optics (11 atoms, 648 k-points, 1 k-point for the optics, 19 empty bands, spin-polarised): 59 s on 16 vCPUs (Intel Xeon).", "Together these used 51 vCPU-minutes."]}}